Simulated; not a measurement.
{"formula": "Tm5Co4Si14", "space_group": "P2_1/c", "property": "magnetic ground state among collinear orders", "method": {"name": "r²SCAN", "program": "our DFT code", "known_error": "On metals of V to Ni other than oxides and halides in our tests, it told rightly whether a magnet has a net moment or is an antiferromagnet in 82 of 96, made strong magnets' net moments 14% too large on average, and gave moments to 13 of 22 that have no magnetic order. Its competing phases and elements may have used any of our builds. Put on one zero, their energies agreed within 0.13 meV per atom in nine of ten, but about one magnetic run in fifty ended in another state."}, "notes": ["The moments are spins alone, and a site's is that within a sphere whose radius is about 0.4 of its atom's shortest bond.", "A label such as Tm1 counts that element's sites, in the structure's order.", "The polarisation is averaged over about 0.1 eV.", "Moments that are too large can reverse the polarisation's sign, as they do in iron.", "Tm is calculated as trivalent, with its 4f electrons held in the core, so their moment and levels are left out. Its PAW file is pslibrary's, regenerated with an added f projector that was set by agreement with VASP.", "In our tests r²SCAN made most magnetic metals' net moments too large, a few by over half. A weak moment can be several times too large, and even a large one may not be real."], "caution": "Some of these results are doubtful; see the notes after them.", "values": {"magnetic_order_without_4f_moments": "ferromagnetic", "kind_of_order_is_decided_in_this_method": false, "net_moment_without_4f_moments_μB_per_formula_unit": 1.31, "magnetisation_without_4f_moments_T": 0.042, "site_moments_without_4f_moments_μB": {"Tm1": 0.04, "Co1": 0.64}, "spin_polarisation_at_fermi_level_percent_without_4f_moments": 21, "list_of_orders": [{"order": "parallel spins", "energy_meV_per_magnetic_atom": 0}, {"order": "spins opposed in none of the Co1–Co1 pairs at 4.28 Å and all at 12.29 Å", "energy_meV_per_magnetic_atom": 2.8}, {"order": "spins opposed in half of the Co1–Co1 pairs at 4.28 Å and none at 12.29 Å (0.5 μB on Co)", "energy_meV_per_magnetic_atom": 21}, {"order": "spins opposed in all of the Co1–Co1 pairs at 4.28 Å and none at 12.29 Å (0.5 μB on Co)", "energy_meV_per_magnetic_atom": 21}]}, "structure": {"cell": {"a": 12.291, "b": 7.734, "c": 7.67, "beta": 98.74}, "sites": [["Tm", "2a", 0, 0, 0], ["Tm", "4e", 0.3639, 0.2477, 0.342], ["Tm", "4e", 0.3642, 0.7491, 0.3393], ["Co", "4e", 0.0003, 0.6277, 0.8714], ["Co", "4e", 0.2489, 0.5002, 0.5603], ["Si", "4e", 0, 0.1641, 0.3362], ["Si", "4e", 0.1771, 0.0059, 0.7686], ["Si", "4e", 0.1768, 0.2263, 0.5496], ["Si", "4e", 0.1774, 0.506, 0.8175], ["Si", "4e", 0.1769, 0.7261, 0.0375], ["Si", "4e", 0.4435, 0.0004, 0.6136], ["Si", "4e", 0.439, 0.0004, 0.108]], "relaxed_in": "r²SCAN", "starting_structure": "a measured one from the Crystallography Open Database"}, "ground_state": {"method": "r²SCAN", "program": "our DFT code", "energy_above_hull_meV_per_atom": 0}, "notes_on_the_results": {"notes": ["By their coarse meshes of k-points, the list's energies can be several meV off.", "The magnetic order is undecided, since the lowest states are too close to rank with confidence. One of them has opposed spins and no net moment, and the values are for another.", "This is the lowest state found from 15 collinear starts. The list's distances and energies, per magnetic atom, are from rougher runs with fewer k-points, on the structure relaxed from parallel spins. With the two compared states relaxed and with the full k-points, the best other state lies 3.1 meV per magnetic atom higher. The list leaves out further states, from +22 up. The atoms that count as magnetic here are half of the Co."]}}